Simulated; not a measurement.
{"material": "amorphous Sn₇₁Ga₂₁In₈ oxide", "nominal_atomic_percent": {"Ga": 7.36, "In": 2.8, "O": 64.97, "Sn": 24.87}, "how_its_cells_were_made": "The learned potential PET-MAD-S 1.6 cooled 6 melts of about 99 atoms (starting temperature 3400 to 3700 K) at 74 to 81 K/ps, with its pressure corrected to DFT's, to 45% of their starting temperature, and then to 300 K in a few ps. VASP, in r²SCAN+rVV10 without spin, then relaxed each glass's atoms and volume at 0 K. Springs kept the hot anions from pairing. So fast a quench leaves more disorder than a real glass has, and the composition may really crystallise or unmix.", "cell": "Number 4 of 6. One cell's values scatter about the glass's.", "atoms_in_the_cell": {"Ga": 7, "In": 3, "O": 63, "Sn": 24}, "structure": {"method": "A learned potential's quench, last relaxed in r²SCAN+rVV10 by our DFT code.", "cubic_cell_side_angstrom": 10.61, "positions_angstrom": {"Ga": [[10.01, 7.63, 2.73], [6.31, 1.28, 7.11], [7.85, 9.46, 5.14], [7.07, 8.48, 2.15], [4.0, 5.24, 6.36], [7.48, 0.79, 2.68], [0.84, 3.45, 6.3]], "In": [[2.61, 4.61, 3.53], [6.0, 8.3, 7.47], [9.32, 1.26, 6.56]], "O": [[8.58, 7.55, 1.56], [4.23, 0.48, 0.69], [9.56, 6.37, 9.59], [7.47, 10.2, 1.28], [1.01, 4.69, 4.83], [3.57, 3.24, 0.12], [3.15, 3.78, 7.44], [3.86, 6.21, 3.12], [8.48, 8.75, 9.72], [6.05, 7.62, 0.8], [6.82, 6.66, 8.57], [7.84, 1.02, 8.07], [4.84, 1.28, 8.21], [2.4, 0.76, 8.42], [3.25, 0.12, 3.47], [6.51, 6.86, 3.19], [3.75, 6.22, 7.99], [4.64, 8.53, 4.83], [8.42, 3.94, 8.87], [3.97, 6.02, 0.23], [3.99, 8.9, 7.81], [7.27, 7.87, 5.85], [3.02, 8.36, 2.12], [2.17, 9.13, 5.77], [0.52, 5.0, 7.29], [0.88, 10.53, 2.5], [8.51, 5.49, 6.42], [9.16, 9.82, 6.41], [6.53, 1.94, 0.06], [0.26, 2.83, 2.93], [7.41, 4.2, 4.06], [0.15, 2.41, 7.95], [5.26, 3.94, 2.38], [9.29, 8.95, 3.92], [9.29, 6.21, 3.98], [1.62, 5.31, 1.73], [5.57, 4.1, 8.86], [5.69, 1.5, 3.1], [2.74, 2.68, 2.55], [1.65, 4.44, 9.75], [10.09, 3.79, 0.3], [0.27, 7.64, 6.73], [6.01, 9.69, 9.22], [7.17, 5.07, 0.63], [1.56, 7.23, 9.21], [4.09, 4.06, 4.91], [2.06, 2.28, 5.54], [9.24, 1.28, 10.27], [2.79, 6.52, 5.69], [0.28, 0.59, 5.11], [8.16, 1.29, 4.37], [1.48, 1.46, 0.39], [6.73, 9.72, 3.56], [4.66, 1.5, 5.52], [5.83, 5.61, 6.15], [0.22, 9.84, 8.7], [6.63, 2.98, 6.38], [6.33, 10.29, 6.12], [8.17, 2.47, 2.06], [0.48, 7.91, 1.01], [0.91, 7.63, 3.93], [9.7, 3.1, 5.67], [2.66, 9.26, 10.36]], "Sn": [[0.51, 1.03, 9.37], [5.42, 5.87, 1.78], [8.13, 3.19, 0.18], [3.71, 4.65, 9.29], [4.88, 2.31, 1.24], [1.51, 1.38, 3.74], [0.2, 9.22, 5.31], [10.37, 4.58, 9.06], [3.32, 1.86, 7.03], [9.08, 3.04, 3.78], [2.4, 7.7, 7.35], [4.98, 10.41, 4.47], [7.65, 0.05, 9.91], [4.05, 10.3, 9.3], [2.53, 10.25, 1.51], [5.75, 3.11, 4.47], [10.43, 8.2, 9.68], [6.97, 4.76, 7.66], [7.36, 6.15, 4.83], [2.3, 7.05, 0.68], [7.69, 6.88, 10.36], [10.38, 6.02, 5.67], [1.47, 3.41, 0.97], [2.97, 7.82, 4.1]]}}, "density": {"method": "The volume that VASP's r²SCAN+rVV10 gave after the learned potential's quench.", "known_error": "It was 4% from the measured density (root mean square) in 45 oxide glasses and dense films.", "g_per_cm3": 6.52}, "thermal_conductivity": {"method": "Calculated by the harmonic theory of Allen and Feldman, in r²SCAN+rVV10 without spin, by our plane-wave PAW DFT code. That relaxed the cell's atoms again at its volume, to 0.003 eV/Å, and found its force constants by perturbation theory, at 500 eV and Γ. They were interpolated to 4×4×4 wavevectors, with the long-ranged forces of the Born charges. A mode's diffusivity sums its couplings to the others by the heat flux, and we gave that sum's delta function a Gaussian's standard deviation of 1.1 meV, which is four spacings of the lower half of the modes. The modes have Bose–Einstein statistics, and the structure is frozen at every temperature. Anharmonicity, the long free paths of sound waves, any electrons' heat and a film's interfaces are left out.", "known_error": "It usually reads low, and it failed its check on films. For about 55 bulk oxide glasses at room temperature, it gave a median 0.8 of the measured value, and 0.65 to 1.1 for eight in ten. About a quarter of those were measured as diffusivities, which we multiplied by our own heat capacities. For 19 oxide and nitride films the median was 0.8 too, but that range was 0.5 to 1.6, and it predicted the changes between one laboratory's films no better than assuming none. In–Zn and In–Ga–Zn oxides read 0.45 to 0.75, and no oxide of Hf or Zr could be checked. Other temperatures are nearly unchecked, and the cold values can be much lower still, as Si₃N₄'s was at 100 K.", "at_300_k_w_per_m_k": 0.855, "along_x_y_and_z_at_300_k_w_per_m_k": [0.864, 0.817, 0.885], "by_temperature_w_per_m_k": {"100 K": 0.451, "150 K": 0.609, "200 K": 0.72, "250 K": 0.799, "300 K": 0.855, "400 K": 0.925, "500 K": 0.963, "600 K": 0.986}}, "dielectric_response": {"method": "Perturbation theory in r²SCAN+rVV10 by our DFT code, on a shifted 2×2×2 mesh, with the ions' part from the harmonic modes at Γ. One soft mode can dominate that part in a cell.", "known_error": "These weren't themselves checked against measurements. In 356 oxide cells both constants were a median 2% above those of a method in VASP, whose static constant erred by about 25% against measured oxides. That one was 1.6 to 1.8 times too high for five of nine films with much La or Zr, and only 0.4 to 0.6 of the four highest measured constants, those of Nb₂O₅, SrTa₂O₆, LaLuO₃ and a bismuth borate.", "electronic_dielectric_constant": 4.31, "static_dielectric_constant": 14.5, "mean_born_charges_e": {"Ga": 3.1, "In": 3.43, "O": -2.08, "Sn": 4.14}}, "run_times": ["r²SCAN+rVV10 relaxation, perturbation theory with a field and Allen–Feldman sums in our DFT code (97 atoms): 589 s on 16 vCPUs (AMD EPYC)."]}